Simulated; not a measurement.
{"formula": "C26H42N4", "space_group": "P-1", "property": "band gap", "method": {"name": "HSE06, without phonons or spin–orbit coupling, but for the values that name the coupling", "program": "dft", "known_error": ""}, "notes": ["Coordinates of k are in the reciprocal axes of the conventional cell."], "caution": "The crystal's structure or ground state is in some doubt; see the notes after the results.", "values": {"band_gap_eV": 3.94, "gap_type": "indirect", "valence_top_at": "zone-boundary point k = (0.5, −0.5, 0)", "conduction_bottom_at": "zone-boundary point k = (0, 0.5, −0.5)", "least_direct_gap_eV": 4.0, "least_direct_gap_at": "zone-boundary point k = (0, 0.5, −0.5)", "band_gap_with_spin_orbit_eV": 3.94}, "structure": {"cell": {"a": 6.652, "b": 6.529, "c": 13.314, "alpha": 95.53, "beta": 97.83, "gamma": 103.08}, "sites": [["C", "2i", 0.0166, 0.5097, 0.197], ["C", "2i", 0.0833, 0.8198, 0.926], ["C", "2i", 0.0729, 0.3744, 0.4301], ["C", "2i", 0.1349, 0.6125, 0.5894], ["C", "2i", 0.1572, 0.6907, 0.843], ["C", "2i", 0.2584, 0.1351, 0.6754], ["C", "2i", 0.2043, 0.4845, 0.5179], ["C", "2i", 0.2791, 0.0444, 0.7768], ["C", "2i", 0.396, 0.0477, 0.6064], ["C", "2i", 0.3521, 0.6223, 0.8897], ["C", "2i", 0.3847, 1.0441, 0.245], ["C", "2i", 0.4647, 0.8667, 0.6557], ["C", "2i", 0.5123, 0.0938, 0.8224], ["H", "2i", 0.0436, 0.6082, 0.136], ["H", "2i", 0.0944, 0.091, 0.6389], ["H", "2i", 0.0243, 0.3964, 0.7402], ["H", "2i", 0.035, 0.7188, 0.9835], ["H", "2i", 0.0505, 0.1229, 0.1059], ["H", "2i", 0.1913, 0.115, 0.8281], ["H", "2i", 0.1622, 0.4676, 0.2249], ["H", "2i", 0.129, 0.276, 0.3756], ["H", "2i", 0.2062, 0.9556, 0.9649], ["H", "2i", 0.3053, 0.308, 0.6902], ["H", "2i", 0.309, 0.9893, 0.5295], ["H", "2i", 0.2376, 0.9524, 0.2626], ["H", "2i", 0.3103, 0.5156, 0.9461], ["H", "2i", 0.3495, 0.1759, 0.2072], ["H", "2i", 0.3629, 0.4653, 0.5332], ["H", "2i", 0.4124, 0.5376, 0.8307], ["H", "2i", 0.5344, 0.1698, 0.599], ["H", "2i", 0.4768, 0.7561, 0.9289], ["H", "2i", 0.4629, 0.2228, 0.396], ["H", "2i", 0.419, 0.7375, 0.1774], ["H", "2i", 0.5347, 0.0645, 0.9019], ["N", "2i", 0.1818, 0.8155, 0.7553], ["N", "2i", 0.2777, 0.7163, 0.6789]], "relaxed_in": "r²SCAN+rVV10", "starting_structure": "a measured one from the Crystallography Open Database"}, "ground_state": {"method": "r²SCAN+rVV10", "program": "dft", "energy_above_hull_meV_per_atom": 138, "band_gap_eV": 3.02, "magnetic_order": "none"}, "notes_on_the_results": {"notes": ["Spin–orbit coupling doesn't change the gap in r²SCAN on this structure, and so is taken not to change HSE06's.", "The remaining notes are on the crystal's structure and ground state.", "The crystal's relaxation moved far from the starting structure.", "Its volume ends 7% smaller and its cell's b ends 10% shorter than in the measured structure from which it began. The calculation leaves out thermal and zero-point expansion."]}, "run_times": {"this_property": ["HSE06 single point with band energies (72 atoms, 12 k-points, bands at 6 k-points): 17 s on 16 vCPUs (AMD EPYC).", "r²SCAN single point, 2 runs (72 atoms): 10 s (18 k-points) and 33 s (84 k-points) on 16 vCPUs (Intel Xeon).", "r²SCAN single point with band energies, 3 runs (72 atoms, 18 k-points): from 8 s (bands at 30 k-points) to 22 s (bands at 80 k-points) on 16 vCPUs, summing to 42 s.", "r²SCAN+SOC single point with band energies (72 atoms, 18 k-points, with a search for the band edges over many further k-points): 15 s on 16 vCPUs (AMD EPYC).", "Together these used 31 vCPU-minutes.", "Of these, the runs added for a study of the band edges with spin–orbit coupling (methods run: r²SCAN, r²SCAN+SOC) used 27 vCPU-minutes.", "A calculation may also rest on runs that weren't added for it."]}}